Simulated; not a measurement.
{"formula": "Ti3Al", "space_group": "P6_3/mmc", "property": "phonon-limited electrical resistivity", "method": {"name": "Harmonic phonons and their coupling to the electrons by linear response in r²SCAN, without spin–orbit coupling, and then the Boltzmann equation, whose result our own script scales to the converged plasma energy", "program": "our DFT code", "known_error": "In our tests it gave 0.35 to 1.6 times the measured resistivities of 37 compounds, and typically 0.85 times."}, "notes": ["The mesh of phonons stands for a supercell 11 Å wide. The electrons' smearing of 0.4 eV, with which the phonons were calculated, can hide a weak charge-density wave.", "The resistivity that is given without an axis is the inverse of the conductivity's mean over directions, the mean free path is a mean too, and the plasma energy a root mean square.", "In our tests on 20 superconductors, λ in r²SCAN was typically 1.5 times the value inferred from experiment."], "caution": "Some of these results are doubtful; see the notes after them.", "structure": {"cell": {"a": 5.747, "c": 4.631}, "sites": [["Ti", "6h", 0.8298, 0.6596, 0.25], ["Al", "2c", "1/3", "2/3", 0.25]], "relaxed_in": "r²SCAN", "starting_structure": "a calculated one from the Materials Project"}, "values": {"resistivity_300K_microohm_cm": 51, "resistivity_by_axis_300K_microohm_cm": {"a": 87, "c": 28}, "resistivity_rise_300K_percent_per_K": 0.39, "resistivity_77K_microohm_cm": 5.5, "resistivity_of_8nm_wire_along_best_of_three_axes_300K_microohm_cm": 39, "current_weighted_mean_free_path_300K_nm": 6.0, "drude_lifetime_300K_fs": 19, "electronic_thermal_conductivity_by_wiedemann_franz_300K_W_per_m_K": 14, "plasma_energy_eV": 2.2, "plasma_energy_by_axis_eV": {"a": 1.7, "c": 3.1}, "root_mean_square_fermi_speed_1e6_m_per_s": 0.26, "states_of_both_spins_at_fermi_level_per_eV_per_atom": 0.48, "electron_phonon_coupling_lambda": 0.22, "transport_electron_phonon_coupling": 0.24, "phonon_energy_below_which_half_of_the_transport_coupling_lies_meV": 24, "phonon_energy_below_which_half_of_the_resistivity_at_77K_lies_meV": 21}, "measured": ["Measured: resistivity 118 μΩ cm (295 K).", "Measured: resistivity 210 μΩ cm."], "ground_state": {"method": "r²SCAN", "program": "our DFT code", "energy_above_hull_meV_per_atom": 0, "magnetic_order": "none"}, "notes_on_the_results": {"notes": ["The density of states is averaged over much less than 0.1 eV, and a mean over that range differs from it.", "In μΩ cm, the resistivity is 1207 times the transport coupling, λ_tr, over the square of the plasma energy in eV, times 0.92 for how fully 300 K excites the phonons, and times 0.95 for the rest: the current favours the states that scatter least, and the bands change within kT of the Fermi level. The rise with temperature and the value at 77 K are by Ziman's formula, which at 77 K lay 10 to 80% above the full Boltzmann equation in our tests.", "The wire is a square one along c, the best of three directions at right angles, whose walls scatter every electron diffusely. Wires in other directions may differ: in our two tests on cubic metals, they gave up to 7% more in NiAl, and about twice as much in ReO₃.", "The mean free path isn't scaled to the converged plasma energy, and its convergence with the mesh for the Fermi surface wasn't checked. With an eighth of the points on the mesh for the Fermi surface, the resistivity comes out 4% lower, and changes by up to 5% along single directions, and the wire's differs by 2%. The full mesh's density of states is within 3% of the converged one. The phonons' own mesh wasn't refined. The phonons were calculated directly at only some of the wavevectors that would double the primitive cell, so an instability there could be missed. They are only interpolated at q = (0, 0, 0.5) and q = (0.5, 0, 0.5) in the reciprocal axes of the cell that is given.", "The remaining notes are on the crystal's structure and ground state.", "Only estimates put some other structures of this formula higher, so one may still be lower. They rest partly on a stored DFT result in VASP's r²SCAN, shifted by a fit to the scale of our DFT code's r²SCAN, and partly on a structure that a learned potential relaxed, and DFT didn't."]}, "run_times": {"this_property": ["Our DFT code, r²SCAN single point, 2 runs (8 atoms): 5 s (80 k-points) and 7 s (891 k-points) on 4 vCPUs (AMD EPYC).", "Our DFT code, r²SCAN relaxation (8 atoms, 392 k-points, 2 steps): 5 s on 4 vCPUs (AMD EPYC).", "Our DFT code, r²SCAN DFPT electron–phonon coupling with its ground state, Boltzmann resistivity and Eliashberg equations (8 atoms, 324 k-points, 12-point q-mesh, 6,144-point fine k- and q-mesh): 15 min on 60 vCPUs (AMD EPYC).", "Together these used 15 vCPU-hours."]}}